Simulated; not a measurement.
{"formula": "Ba3SeO6", "space_group": "R-3", "property": "lattice thermal conductivity", "of": {"temperature_K": 300}, "method": {"name": "the phonons' Boltzmann equation with three-phonon, four-phonon and isotope scattering, and wave-like tunnelling between branches, on forces from r²SCAN", "program": "The DFT code, phono3py 4.13 and FourPhonon 1.3, with our own scripts for the force constants", "known_error": "In our tests near 300 K, some in PBEsol, crystals that were too anharmonic for this method or had imaginary modes came out at 0.3 to 4 times the measured value."}, "notes": ["The crystal is taken as perfectly ordered, and any mixing of its elements on one kind of site, as in a solid solution, would usually lower the conductivity, and greatly if their masses differ widely.", "An element's sites are numbered in the order in which the structure lists them.", "Wavevectors q are in the reciprocal axes of the conventional cell.", "The remaining notes are on the crystal's structure and ground state.", "The gap in r²SCAN is typically 20 to 30% too narrow, by our tests."], "caution": "Some of these results are doubtful; see the notes after them.", "values": {"conductivity_W_per_m_K": null}, "structure": {"cell": {"a": 6.13, "c": 14.603}, "sites": [["Ba", "3a", 0, 0, 0], ["Ba", "6c", 0, 0, 0.2531], ["Se", "3b", 0, 0, 0.5], ["O", "18f", 0.0591, 0.4831, 0.2385]], "relaxed_in": "r²SCAN", "starting_structure": "a calculated one, made by putting other elements into a structure from the Materials Project or the Crystallography Open Database and relaxing it with the learned potential PET-OMat"}, "ground_state": {"method": "r²SCAN", "program": "dft", "energy_above_hull_meV_per_atom": 2, "magnetic_order": "none"}, "notes_on_the_results": {"notes": ["The conductivity isn't settled, since at 300 K the calculated widths of its phonons are on average 8.3% of their frequencies, and we trust this perturbation theory only up to 8%. Without four-phonon scattering, whose calculated rates are unsure once they are so high, the mean width would be 4.7%. The fitted force constants give no imaginary phonon.", "The solution itself came to 0.91 W/(m K), as a mean over directions. That and the figures below may be far off, and count as no values. In our tests, crystals that were too anharmonic mostly came out at 0.4 to 0.9 times their measured conductivities, but CuI at 4 times. The force constants were fitted to the forces in 142 randomly displaced supercells, with Born charges found by perturbation theory with r²SCAN.", "By direction, the solution came to 0.92 W/(m K) in the plane of a and b, and 0.90 along c.", "The heat capacity is 2.12 MJ/(m³ K). In displacements as large as classical thermal motion's, the cubic forces are 12% of the harmonic ones. The strongest bonds set that figure, which says little of a loosely held atom. Over all the modes, most of which carry little heat, the phonons' widths are on average 8.3% of their frequencies, and would be 4.7% without four-phonon scattering. Four-phonon collisions make 28% of the scattering of those that carry the heat.", "Half of the heat is carried by phonons below 121 cm⁻¹, and nine tenths below 478, in a spectrum that reaches 699 and whose widest gap runs from 318 to 435. Half is carried by free paths of over 1.2 nm, in modes that hold 9.9% of the heat capacity. Half is carried by phonons that are faster than 1.7 km/s, and half by those that live longer than 0.74 ps. These medians follow whichever modes still carry the heat, so more scattering can raise them.", "By frequency, in steps of 100 cm⁻¹ from zero, the shares of the heat are 42, 39, 2, 2, 8 and 6%, with 1% above 600. By branch, counted from the lowest at each wavevector, the first 6 carry 10, 14, 9, 2, 2 and 2%, and the other 24 together 60%.", "These are the 8 modes with the largest shares of the heat on this mesh of 1,215 wavevectors, each with its number of equivalent wavevectors, its frequency, speed and lifetime, and their joint share: branch 2 at q = (1/9, 0, 0), ×6, 18 cm⁻¹, 3.3 km/s, 7.4 ps, 3.9%; branch 3 at q = (1/9, 0, 0), ×6, 33 cm⁻¹, 4.4 km/s, 1.6 ps, 1.5%; branch 3 at q = (0, 0, 1/5), ×2, 22 cm⁻¹, 4.8 km/s, 5.0 ps, 1.2%; branch 1 at q = (1/9, 0, 0), ×6, 14 cm⁻¹, 2.9 km/s, 2.4 ps, 1.0%; branch 3 at q = (1/9, 0, 1/5), ×6, 36 cm⁻¹, 4.1 km/s, 1.3 ps, 0.9%; branch 1 at q = (1/9, 0, 1/5), ×6, 21 cm⁻¹, 2.8 km/s, 2.4 ps, 0.7%; branch 2 at q = (1/9, 0, 1/5), ×6, 23 cm⁻¹, 2.8 km/s, 2.0 ps, 0.6%; branch 3 at q = (0, 1/9, 1/5), ×6, 43 cm⁻¹, 4.4 km/s, 0.82 ps, 0.6%. The modes nearest Γ also stand for the longer waves that the mesh misses, so their shares, and those of the lowest frequencies, depend on the mesh. The four-phonon rates are sampled at random, so the lifetime and share of a mode that is scattered mostly that way can be far off.", "It would be 32% higher without four-phonon scattering, the same with one isotope of each element, and the same by relaxation times, which treat every collision as resisting the flow. Tunnelling between modes gives 39% of it, or 0.36 W/(m K), which is left out of the shares of the heat above. Our own correction for the longest sound waves, which phono3py's mesh samples poorly, gives 3% of the conductivity. In grains of 100 nm, whose walls scatter every phonon, it is 0.90 W/(m K), or 99% as much. That includes 0.36 W/(m K) of tunnelling, which was calculated again with the walls' scattering added to the modes' widths. Of the heat in those grains, tunnelling aside, half is carried below 122 cm⁻¹ and nine tenths below 479, and the lowest three branches carry 31%. With tunnelling, the conductivity within such a grain is 0.90 W/(m K) along a, 0.90 along b and 0.88 along c. Tunnelling isn't calculated again for the mean values without four-phonon scattering and with one isotope of each element, but is held at 0.36 W/(m K).", "By the fitted force constants, the lowest optical mode at Γ is 58 cm⁻¹, with 93% of its kinetic energy on O; and the lowest mode of the waves that double the cell, at q = (1/2, 0, 1/2), is 28 cm⁻¹, moving the atoms mostly perpendicular to c, with 66% of its kinetic energy on Ba (49% on Ba2 and 16% on Ba1) and 34% on O. Under 40 cm⁻¹ the fit can be off by tens of cm⁻¹, and can hide a weak instability. A mode can be low because its atoms are heavy, so these shares needn't show which atom is held most loosely.", "At 300 K its phonons are strongly damped. Heat then also shifts their frequencies, which is left out, and can change the value by a third or more.", "A separate calculation of its harmonic spectrum, by frozen waves, found no imaginary mode at its own wavevectors."]}, "run_times": {"this_property": ["Drawing of randomly displaced supercells: 2 s on 4 vCPUs (Intel Xeon).", "r²SCAN single point, 124 runs: from 7 s (30 atoms, 4 k-points) to 21 s (40 atoms, 2×2×2 k-mesh) on 4 vCPUs (AMD EPYC), summing to 28 min.", "r²SCAN single point, 22 runs (50 atoms): from 8 s (9 k-points) to 10 s (2×2×2 k-mesh) on 16 vCPUs (AMD EPYC), summing to 3.2 min.", "r²SCAN DFPT permittivity and Born charges with their ground state (10 atoms, 4×4×4 k-mesh, further k-points of its own for the field's response): 14 s on 4 vCPUs (Intel Xeon 6975P-C).", "phono3py and FourPhonon, phonon Boltzmann transport with three-phonon scattering and randomly sampled four-phonon processes, after a fit of force constants to given forces (10 atoms, 1,215 three-phonon q-points): 4.6 min on 16 vCPUs (AMD EPYC).", "Together these used 4.0 vCPU-hours."]}}